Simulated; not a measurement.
{"formula": "K5CoO2Te", "space_group": "P4/mmm", "property": "magnetic ground state among collinear orders", "method": {"name": "r²SCAN+rVV10", "program": "dft", "known_error": "On insulators without a U in our tests, it told rightly whether a magnet has a net moment or is an antiferromagnet in 124 of 135, missed measured ordered moments by 0.4 μB on average, and gave an order to 9 of 22 that really have none. Its competing phases and elements may have used any of our builds. Put on one zero, their energies agreed within 0.13 meV per atom in nine of ten, but about one magnetic run in fifty ended in another state."}, "notes": ["The moments are spins alone, and a site's is that within a sphere whose radius is about 0.4 of its atom's shortest bond.", "The values with spin–orbit coupling rest on a further run, with no atom moved and the spins started along c. All the others leave it out.", "Without a U, the gap in r²SCAN+rVV10 of a compound with moments on an open d shell can be several times too narrow."], "caution": "Some of these results are doubtful; see the notes after them.", "values": {"magnetic_order": "antiferromagnetic", "kind_of_order_is_decided_in_this_method": true, "net_moment_μB_per_formula_unit": 0.0, "site_moments_μB": {"Co": [1.68, -1.68], "O": [0.16, -0.16]}, "with_spin_orbit": {"sizes_of_spin_moments_μB": {"Co": 1.68, "O": 0.16}}, "without_it_on_the_same_k_points": {"sizes_of_spin_moments_μB": {"Co": 1.68, "O": 0.16}}, "list_of_orders": [{"order": "the ground state's order (spins opposed in all of the Co–Co pairs at 5.36 Å and all at 8.81 Å)", "energy_meV_per_magnetic_atom": -4.7}, {"order": "spins opposed in all of the Co–Co pairs at 5.36 Å and none at 8.81 Å", "energy_meV_per_magnetic_atom": -4.7}, {"order": "spins opposed in half of the Co–Co pairs at 5.36 Å and all at 8.81 Å", "energy_meV_per_magnetic_atom": -3.5}, {"order": "spins opposed in half of the Co–Co pairs at 5.36 Å and none at 8.81 Å", "energy_meV_per_magnetic_atom": -3.4}, {"order": "parallel spins", "energy_meV_per_magnetic_atom": 0}]}, "structure": {"cell": {"a": 5.363, "c": 8.81}, "sites": [["K", "1a", 0, 0, 0], ["K", "4i", 0, 0.5, 0.2733], ["Co", "1b", 0, 0, 0.5], ["O", "2g", 0, 0, 0.3031], ["Te", "1c", 0.5, 0.5, 0]], "relaxed_in": "r²SCAN+rVV10", "starting_structure": "a calculated one, made by putting other elements into a structure from the Materials Project or the Crystallography Open Database and relaxing it with the learned potential PET-OMat"}, "ground_state": {"method": "r²SCAN+rVV10", "program": "dft", "energy_above_hull_meV_per_atom": 0}, "notes_on_the_results": {"notes": ["By their coarse meshes of k-points, the list's energies can be several meV off.", "Spins are opposed in all of the Co–Co pairs at 5.36 Å and in none at 7.58 Å. The spins form alternating (111) layers, 3.5 Å apart.", "This is the lowest state found from seven collinear starts. The list's distances and energies, per Co, are from rougher runs with fewer k-points, on the structure relaxed from parallel spins. With the full k-points, and relaxed only where that promised a gain, this state lies 4.7 meV per Co below parallel spins. Relaxing this order promised next to no gain, so its structure is the one to which the parallel start relaxed. The list leaves out further states, from −0.1 up."]}}